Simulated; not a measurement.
{"formula": "K3SbS4", "space_group": "Cmc2_1", "property": "effective masses", "method": {"name": "r²SCAN+rVV10 without spin–orbit coupling or phonons, as the bare bands' conductivity masses, averaged over each edge's carriers at 300 K", "program": "The DFT code and BoltzTraP2 26.3.1", "known_error": "In our tests against HSE06 with spin–orbit coupling, r²SCAN's mean masses were 8% off for the electrons of 12 semiconductors and 13% off for the holes of nine, which were mostly too light."}, "notes": ["A carrier's mass is the harmonic mean over directions.", "The distance to the next band is the least at one k-point, among the states within 0.1 eV of the edge.", "The remaining notes are on the crystal's structure and ground state.", "The gap in r²SCAN+rVV10 is typically 20 to 30% too narrow, by our tests."], "structure": {"cell": {"a": 10.585, "b": 11.229, "c": 7.64}, "sites": [["K", "4a", 0, 0.2026, 0], ["K", "8b", 0.2235, 0.4698, 0.0091], ["Sb", "4a", 0, 0.2552, 0.5009], ["S", "4a", 0, 0.07, 0.356], ["S", "4a", 0, 0.4106, 0.294], ["S", "8b", 0.1808, 0.2707, 0.6776]], "relaxed_in": "r²SCAN+rVV10", "starting_structure": "a measured one from the Crystallography Open Database"}, "values": {"electron_mass_mₑ": 1.0, "electron_masses_by_direction_mₑ": {"along b": 1.0, "along c": 1.0, "along a": 1.1}, "electron_density_of_states_mass_mₑ": 1.4, "effective_density_of_conduction_states_at_300_K_per_cm3": 4e+19, "conduction_bottom_at": "Γ", "distance_to_the_next_conduction_band_eV": 0.0, "hole_mass_mₑ": 2.0, "hole_masses_by_direction_mₑ": {"along a": 1.5, "along c": 2.3, "along b": 2.6}, "hole_density_of_states_mass_mₑ": 2.3, "effective_density_of_valence_states_at_300_K_per_cm3": 8.9e+19, "valence_top_at": "Γ", "distance_to_the_next_valence_band_eV": 0.01}, "ground_state": {"method": "r²SCAN+rVV10", "program": "dft", "energy_above_hull_meV_per_atom": 0, "magnetic_order": "none"}, "notes_on_the_results": {"notes": ["Two bands meet at the conduction bottom."]}, "run_times": {"this_property": ["r²SCAN+rVV10 single point with band energies, 5 runs (16 atoms, 3×3×3 k-mesh): from 12 s (bands at 33 k-points) to 36 s (bands at 320 k-points) on 16 vCPUs, summing to 2.1 min.", "BoltzTraP2, band interpolation and Boltzmann transport (16 atoms, 8 bands, 225 irreducible k-points): 5 s on 4 vCPUs (AMD EPYC).", "Together these used 35 vCPU-minutes."]}}